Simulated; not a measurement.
{"material": "amorphous Sb₄₉As₅Se₃₀Te₁₆", "family": "selector and phase-change alloys", "design": {"base": "Sb", "second": "As", "second_percent": 5, "third": "Se", "third_percent": 30, "fourth": "Te", "fourth_percent": 16}, "nominal_atomic_percent": {"As": 5.0, "Sb": 49.0, "Se": 30.0, "Te": 16.0}, "method": "One cell of this glass, which learned potentials quenched from the melt and DFT then relaxed. One cell's values scatter about the glass's. The melts were cooled under a load, which was chosen to bring six trial glasses near their measured densities. So fast a quench leaves more disorder than a real glass has, and the composition may really crystallise or unmix. VASP then calculated the cells in r²SCAN+rVV10 at one k-point, without spin. A cell counts as relaxed if no force is over 0.15 eV/Å. A learned potential proposes how the ions follow a strain or a field, and directions in which it slides are pinned. That can leave one cell's modulus a fifth too high. The moduli are Voigt's averages, an upper bound. Neighbours are counted within 0.4 Å of the sum of their covalent radii but not across four-membered rings, and their means are over the atoms. The mean bond length averages each kind of bond's median. The formation energy is from the elements' crystals and molecules, whose runs had their own cutoff and k-meshes, with no correction. The electrons' responses are plain r²SCAN's. The spectrum is of independent electrons on a finer mesh, with the empty bands raised by HSE06's shift. Tauc's line is fitted where α is 100,000 to 400,000 per cm. The index is at 1550 nm, from that spectrum alone. The index leaves out the defects' absorption, below the Tauc gap or under 0.25 eV in r²SCAN. A nearly gapless cell's index can be a fifth from the others'.", "check_against_measurements": {"summary": "Against measurements on chalcogenide films and glasses, this method's mean error, and its root-mean-square error in a change, were: density 3% low and 4% (32 cases, and 1 with no value); Young's modulus 14% low and 20% (32 cases); index 7% high and 11% (18 cases); dielectric constant κ 4% high and 24% (8 cases, and 2 with no value); Tauc gap 22% low and 29% (27 cases). Over amorphous materials of all sorts, they were 1% high and 2% for 50 bond lengths, and 1% high and 13% for 53 coordination numbers. Between like materials the Tauc gap did no better than predicting no change. There were too few cases to judge dielectric constant κ. No formation energy or thermal conductivity was compared.", "properties": {"density": {"bar": "met", "least_change_taken_as_resolved": "10%"}, "Young's modulus": {"bar": "missed, with an error in a change of 20%, against a bar of 13% and 44% for predicting no change", "least_change_taken_as_resolved": "22%"}, "refractive index": {"bar": "missed, with an error in a change of 11%, against a bar of 3.5% and 22% for predicting no change", "least_change_taken_as_resolved": "13%"}, "mean bond length": {"bar": "missed, with an error in a change of 2.7% among films, against a bar of 2% and 22% for predicting no change", "least_change_taken_as_resolved": "4%"}, "mean coordination number": {"bar": "missed, with an error in a change of 13% (15% among films), against a bar of 10% and 69% for predicting no change", "least_change_taken_as_resolved": "17%"}}, "failed": {"Tauc gap, between like materials": "an error in a change of 29%, against a bar of 9% and 24% for predicting no change"}}, "atoms_in_the_cell": {"As": 5, "Sb": 49, "Se": 30, "Te": 16}, "density_g_per_cm3": 5.668, "youngs_modulus_gpa": 25.672, "mean_coordination": 2.82, "mean_bond_length_angstrom": 2.771, "formation_energy_ev_per_atom": -0.072, "refractive_index": 4.641, "tauc_gap_ev": 0.732, "bulk_modulus_gpa": 18.387, "shear_modulus_gpa": 10.129, "electronic_dielectric_constant": 17.617, "hse06_gap_between_levels_at_gamma_ev": 0.994, "failures": [], "structure_from_the_learned_potential": {"cubic_cell_side_angstrom": 14.458, "positions_angstrom": {"As": [[9.987, 8.862, 9.77], [6.137, 1.965, 4.464], [13.294, 4.632, 11.278], [7.816, 11.242, 9.872], [0.707, 1.626, 11.153]], "Sb": [[0.394, 8.826, 1.516], [13.073, 5.43, 13.892], [5.781, 14.238, 2.849], [12.406, 12.356, 3.812], [11.444, 2.697, 10.967], [5.946, 13.358, 6.714], [12.031, 0.655, 6.185], [3.649, 0.57, 13.723], [10.192, 4.967, 2.083], [3.263, 11.606, 6.448], [9.276, 13.015, 11.264], [4.638, 7.86, 5.533], [4.374, 2.26, 1.548], [5.746, 3.211, 10.459], [2.849, 0.042, 10.545], [1.671, 7.408, 7.682], [12.032, 8.539, 4.466], [8.071, 6.873, 7.859], [5.265, 11.222, 12.359], [10.203, 0.661, 2.22], [10.084, 4.988, 9.128], [2.958, 9.474, 12.604], [8.876, 12.036, 7.551], [6.879, 11.954, 4.324], [0.954, 1.683, 2.83], [12.063, 7.01, 9.932], [6.673, 7.358, 10.361], [7.16, 9.202, 13.285], [2.88, 5.599, 11.782], [12.992, 0.486, 9.919], [7.045, 4.66, 6.149], [13.537, 9.12, 12.346], [5.534, 12.601, 9.615], [14.41, 2.334, 13.634], [11.213, 10.874, 11.148], [8.014, 0.99, 6.167], [13.899, 4.816, 4.059], [3.346, 4.556, 3.995], [1.141, 3.977, 9.995], [4.456, 8.273, 1.471], [4.072, 1.0, 5.945], [10.869, 8.907, 0.786], [6.464, 3.928, 0.437], [11.902, 4.379, 6.264], [8.21, 8.253, 3.688], [1.22, 10.759, 9.386], [8.171, 1.93, 13.611], [11.715, 1.262, 13.498], [10.825, 9.896, 7.476]], "Se": [[11.937, 13.285, 1.433], [3.769, 2.058, 9.116], [13.292, 10.462, 0.15], [13.363, 2.507, 7.46], [12.684, 13.602, 12.155], [4.943, 7.303, 13.59], [8.767, 7.01, 1.214], [9.982, 6.743, 4.984], [9.348, 13.668, 4.263], [14.094, 14.406, 4.61], [14.305, 10.625, 3.617], [8.107, 3.484, 2.53], [2.687, 10.212, 0.674], [10.483, 2.444, 5.052], [1.288, 11.497, 11.98], [10.415, 10.212, 3.239], [13.107, 2.964, 2.387], [6.085, 6.581, 3.765], [4.505, 5.971, 9.721], [1.261, 8.007, 10.151], [1.211, 9.764, 6.545], [11.486, 7.402, 12.904], [7.615, 2.941, 8.051], [6.554, 9.859, 1.318], [10.651, 4.116, 14.092], [8.144, 14.336, 0.796], [4.269, 3.551, 12.618], [0.741, 7.344, 13.62], [1.347, 3.337, 5.248], [12.609, 7.14, 2.243]], "Te": [[4.327, 4.754, 6.739], [9.378, 11.04, 13.814], [13.357, 6.919, 7.252], [12.789, 11.528, 8.733], [3.039, 13.782, 3.874], [0.97, 14.388, 0.38], [2.236, 4.101, 1.115], [4.946, 12.738, 0.265], [1.552, 13.582, 8.178], [2.137, 7.11, 4.175], [8.389, 5.41, 11.466], [4.358, 10.353, 4.031], [4.239, 10.181, 8.868], [7.409, 9.372, 6.506], [6.429, 0.67, 11.73], [9.932, 14.451, 8.848]]}}, "structure_relaxed_by_dft": {"cubic_cell_side_angstrom": 14.659, "positions_angstrom": {"As": [[9.898, 9.117, 10.407], [6.486, 2.07, 4.626], [13.459, 4.819, 11.256], [7.794, 11.283, 9.873], [0.742, 1.709, 11.089]], "Sb": [[0.38, 9.153, 1.752], [13.253, 5.569, 13.894], [6.242, 0.17, 2.712], [12.598, 12.529, 3.963], [11.634, 2.814, 11.275], [5.704, 13.425, 6.74], [12.102, 0.66, 6.524], [4.052, 0.671, 13.665], [10.482, 5.023, 2.105], [3.151, 11.989, 6.554], [9.077, 13.045, 11.464], [4.808, 7.824, 5.644], [4.904, 2.274, 1.301], [5.834, 3.33, 10.397], [2.854, 0.082, 10.494], [1.435, 7.312, 7.689], [12.037, 8.623, 4.65], [8.104, 7.039, 7.971], [5.334, 11.304, 12.485], [10.404, 0.671, 2.278], [9.994, 5.228, 9.324], [3.033, 9.451, 12.756], [9.044, 12.16, 7.663], [6.489, 11.868, 4.365], [0.88, 1.74, 2.797], [11.933, 7.229, 10.291], [6.665, 7.42, 10.509], [7.219, 9.224, 13.491], [2.915, 5.633, 12.03], [13.029, 0.578, 10.082], [7.324, 4.599, 6.41], [13.891, 9.419, 12.649], [5.514, 12.689, 9.727], [0.362, 2.414, 13.646], [11.203, 11.1, 11.729], [8.35, 0.786, 6.083], [14.179, 4.776, 4.125], [3.411, 4.444, 4.031], [1.166, 4.128, 10.093], [4.565, 8.32, 1.5], [4.293, 1.134, 5.909], [11.063, 8.983, 0.854], [6.992, 3.956, 0.24], [12.024, 4.505, 6.302], [8.305, 8.321, 3.558], [0.988, 10.669, 9.348], [8.64, 2.0, 13.488], [12.283, 1.373, 13.739], [10.902, 9.943, 8.063]], "Se": [[12.274, 13.576, 1.609], [3.848, 2.075, 9.147], [13.452, 10.656, 0.306], [13.394, 2.654, 7.602], [12.95, 13.892, 12.311], [5.174, 7.339, 13.802], [9.001, 7.064, 1.204], [10.072, 6.886, 5.053], [9.29, 13.723, 3.993], [14.043, 14.568, 4.956], [0.066, 11.06, 3.672], [8.338, 3.591, 2.49], [2.891, 10.242, 0.595], [10.451, 2.273, 5.232], [1.211, 11.326, 12.237], [10.528, 10.263, 3.152], [13.035, 2.884, 2.756], [6.233, 6.566, 3.831], [4.363, 6.236, 9.924], [0.957, 8.159, 10.187], [0.992, 9.685, 6.75], [11.543, 7.361, 13.023], [7.79, 2.708, 8.121], [6.672, 9.894, 1.321], [10.856, 4.122, 14.338], [8.497, 0.018, 0.525], [4.471, 3.683, 12.706], [0.678, 7.572, 13.872], [1.44, 3.215, 5.312], [12.988, 7.286, 2.577]], "Te": [[4.572, 4.81, 6.873], [9.547, 11.096, 14.226], [13.308, 6.823, 7.367], [12.848, 11.729, 9.043], [3.352, 14.414, 3.591], [1.32, 0.079, 0.235], [1.656, 4.304, 1.617], [5.205, 12.959, 0.058], [1.505, 13.874, 8.131], [2.296, 7.067, 4.398], [8.325, 5.414, 11.677], [4.131, 10.28, 4.075], [4.165, 10.377, 8.716], [7.568, 9.911, 6.2], [6.604, 0.875, 11.74], [9.976, 14.584, 9.304]]}}, "run_times": ["melt and quench on a learned NEP in LAMMPS, and an anneal on PET-MAD-S 1.6, 6 runs (100 atoms): 1,183 to 1,422 s each on 4 vCPUs (AMD EPYC).", "r²SCAN+rVV10 relaxation in VASP, 6 runs (100 atoms): 610 to 2,421 s each on 16 vCPUs (AMD EPYC, Intel Xeon).", "r²SCAN response to a field in VASP, 4 runs (100 atoms): 3,183 to 7,490 s each on 16 vCPUs (AMD EPYC, Intel Xeon).", "r²SCAN+rVV10 force constants in VASP, 2 runs (100 atoms): 539 to 724 s each on 16 vCPUs (AMD EPYC).", "r²SCAN+rVV10 elastic constants in VASP, 6 runs (100 atoms): 800 to 1,420 s each on 16 vCPUs (AMD EPYC, Intel Xeon).", "HSE06 levels in VASP, 4 runs (100 atoms): 148 to 286 s each on 16 vCPUs (AMD EPYC, Intel Xeon).", "r²SCAN optical spectrum in VASP, 4 runs (100 atoms): 480 to 1,026 s each on 16 vCPUs (AMD EPYC, Intel Xeon)."]}